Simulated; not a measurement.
{"property": "hyperfine couplings of a paramagnetic defect, as ESR and ENDOR would see them", "host": "polar orthorhombic HfO₂", "formula": "HfO2", "defect": "F on a site of O next to F on a site of O", "symbol": "F_O–F_O", "charge": 1, "spin_S": "1/2", "lies_on": "site 1 of O's 2 kinds (3 Hf at a mean 2.10 Å in the crystal) and site 1 of O's 2 kinds (3 Hf at a mean 2.10 Å in the crystal)", "method": "Every coupling is calculated by DFT, and not measured, in the plane-wave PAW program VASP 6.6.1 (a patched build), with the tensors as in Szász, Hornos, Marsman and Gali (Phys. Rev. B 88, 075202). Each is under its method's name: the screened hybrid HSE06; DD-PBE0, an unscreened hybrid with a share of 1/ε∞ = 0.212 of exact exchange (with ε∞ from r²SCAN in our DFT code); the meta-GGA r²SCAN; or the GGA PBEsol. With less exact exchange a trapped carrier tends to spread further. The cell has 144 sites, on r²SCAN's lattice from our DFT code, with the Γ point alone, a cutoff of 400 eV and the PAW files F, Hf_sv and O. The starting structure and the spin came from an earlier search over sites, shapes and spins, in r²SCAN and HSE06 in our DFT code. HSE06 relaxed it at that spin, aiming at forces under 0.05 eV/Å. Each method was then made self-consistent at that one structure and spin, from HSE06's orbitals. The contact term includes VASP's perturbative term for the core's polarisation at F and O, which VASP finds with a GGA's potential in every method. It leaves out the frozen core's polarisation at Hf. No quadrupole coupling is given for Hf, as the field gradient there depends too much on the PAW file or on spin–orbit coupling. The calculation is scalar-relativistic, with no spin–orbit coupling, and so has no g shift and no orbital term. It has no vibrations either. Nuclear spins, moments and abundances are from EasySpin's table, after Stone (IAEA INDC(NDS)-0658 and 0650).", "lab_check": "Couplings of a host's own d metal, or of a guest like it, with spin in its d shell are hardly checked, and may be as poor as those of other transition metals. For transition-metal guests' own nuclei, the method missed its check against 28 measured couplings: HSE06's median error in a coupling's size was 39%, with 8 within 30%. DD-PBE0's was 39%, r²SCAN's 51% and PBEsol's 48%. Even the 16 d³ and d⁵ ions of V to Fe, which have little orbital moment, were all too small in size in HSE06, by 30 to 57%. The 5 d⁷ and d⁸ ions of Co, Ni and Cu, whose orbital term is left out, were all too large, by 15 to 216%. For nuclei other than transition-metal guests' own, the method passed its check against 73 measured couplings of 45 centres: HSE06's median error in a coupling's size was 7%, with 65 within 30%. DD-PBE0's was 7%, r²SCAN's 10% and PBEsol's 19%. HSE06's median error in 16 measured quadrupole couplings' sizes was 8%, and 58 of 71 centres had the point group of their source's model. Signs weren't checked, and many of the measured values were read from abstracts or from others' tables. Another 8 measured centres have no finished calculation.", "known_error": "In tests in HSE06 on a few centres, the largest coupling of the atom with the most spin changed by up to 7% in a cell twice as large (5 centres, in SiC, AlN, Si₃N₄ and HfO₂), by up to 3% with a higher cutoff and finer grids (9 centres), and by under 1% when relaxed further (10). In the first two of those tests, weaker couplings changed by up to 11% and 6%. All of those were at the Γ point. For five more centres in smaller cells of InGaZnO₄, In₂O₃ and ZnO, three of them at a mean-value point, the higher cutoff and finer grids changed none by over 4%. In narrower gaps the spin reaches further, and the errors are larger: for Se⁺ in Si, in PBEsol, 512 sites on a mesh changed the nearest Si's coupling by about 20%, and a weaker one by over a factor of two. Each PAW file was tested on a few small radicals or free ions, against all-electron X2C in PySCF in the same functional, with the coupling's operator by our own code. Each isotope below has VASP's error in a for the worst test with s-like spin, and for the worst with pure p or d spin, whose a comes from polarisation alone, where there was such a test. Those errors are percentages of the all-electron HSE06 value, and a positive one lies on the side away from zero. With p or d spin, much of r²SCAN's and PBEsol's difference from HSE06 in a is this error in the core's treatment, so b and the atoms' spins compare the functionals more fairly. The field gradients weren't tested in that way. Quadrupole couplings of B, Zn, Ga, Ge and In may be somewhat off. Searching 61 defects again, with three times the random moves, found a lower state at 7 of their 183 stable charges (4%).", "definitions": "Couplings are for H = S·A·I, with the state's whole spin S, and include the sign of the isotope's magnetic moment. The isotropic part a is the contact term. The axial part b is half of the dipolar principal value of largest size, so an axial tensor has a + 2b along its axis and a − b across it. At g = 2, 28.0 MHz splits a line by 1 mT. Vzz is the electric field gradient's principal value of largest size, and η is |Vxx − Vyy|/|Vzz|. In the methods other than HSE06, b and Vzz are from the principal values whose axes lie nearest to HSE06's. An atom's spin is the net spin, in electrons, of all the space that is nearer to it than to any other atom, so a vacancy's is shared among its neighbours. The parts by angular momentum are those within its PAW sphere, which misses much of a diffuse orbital and can take in some of a neighbour's. Places are in Å from the defect's middle. They and the axes are in the Cartesian frame of the primitive cell below. A small v is a vacancy.", "notes": ["In the search this charge was never the lowest, at any Fermi level in the gap, so it would be seen only out of equilibrium, as after light or irradiation.", "Spin lies in the d shell of Hf. Except in high-spin d⁵ and octahedral d³, the missing orbital term can change its couplings by up to a factor of three, or even their sign.", "In the search for starts this host's cell held electrons even around isovalent Zr, so a weakly held electron may be partly the host's own."], "structure_in_HSE06": {"in_words": "One F lies on a 3-fold site of O, with 3 Hf at 2.17 to 2.34 Å, 5 O at 2.50 to 2.78 Å and 1 F at 2.55 Å. One F lies on a 3-fold site of O, with 3 Hf at 2.14 to 2.31 Å, 1 F at 2.55 Å and 4 O at 2.56 to 2.68 Å. Those two atoms are 2.55 Å apart.", "atoms_as_element_x_y_z_spin": ["F -1.25 -0.25 0.08 0.01", "F 1.25 0.25 -0.08 0.07", "Hf 2.24 -1.42 0.83 0.00", "Hf -0.37 1.54 0.94 0.28", "Hf 1.86 1.44 -1.86 0.00", "Hf -0.76 -1.36 -1.84 0.00", "Hf -3.17 -1.35 0.84 0.00", "O -2.03 -2.55 -0.49 0.00", "O 0.65 2.70 -0.50 0.03", "O 0.59 -2.26 -0.48 0.00", "O 0.09 0.39 -2.46 0.00", "O 3.87 -0.32 0.07 0.00", "O -3.90 0.36 0.07 0.00", "O -2.01 2.36 -0.48 0.01", "O -2.53 -0.30 2.55 0.00", "O -2.51 -0.32 -2.44 0.00", "O 2.69 -0.31 -2.45 0.00", "O 3.22 2.31 -0.51 0.01", "O 0.07 0.38 2.57 0.04", "Hf 1.80 1.40 3.26 0.21"]}, "spin_on_all_atoms_by_element": {"HSE06": {"F": 0.08, "Hf": 0.62, "O": 0.3}, "DD-PBE0": {"F": 0.08, "Hf": 0.62, "O": 0.3}, "r²SCAN": {"F": 0.08, "Hf": 0.62, "O": 0.3}, "PBEsol": {"F": 0.07, "Hf": 0.62, "O": 0.31}}, "isotopes": {"¹⁹F": {"I": "1/2", "γ/2π_MHz/T": 40.078, "natural_abundance_percent": 100.0, "tests_on_radicals": {"with s-like spin": {"all_electron_a_in_HSE06_MHz": 999, "VASP's_error_percent": {"HSE06": -1, "r²SCAN": 7, "PBEsol": 0}}, "with pure p spin": {"all_electron_a_in_HSE06_MHz": 153, "VASP's_error_percent": {"HSE06": 32, "r²SCAN": 205, "PBEsol": 59}}, "VASP's_error_in_b_in_HSE06_percent": 1}}, "¹⁷⁷Hf": {"I": "7/2", "γ/2π_MHz/T": 1.728, "Q_barn": 3.37, "natural_abundance_percent": 18.6, "tests_on_radicals": {"with pure d spin": "none", "with s-like spin": {"all_electron_a_in_HSE06_MHz": 511, "VASP's_error_percent": {"HSE06": 10, "r²SCAN": 10, "PBEsol": 12}}, "VASP's_error_in_b_in_HSE06_percent": -7}}, "¹⁷O": {"I": "5/2", "γ/2π_MHz/T": -5.774, "Q_barn": -0.0256, "natural_abundance_percent": 0.038, "tests_on_radicals": {"with s-like spin": {"all_electron_a_in_HSE06_MHz": -275, "VASP's_error_percent": {"HSE06": 3, "r²SCAN": 15, "PBEsol": 6}}, "with pure p spin": {"all_electron_a_in_HSE06_MHz": -58.8, "VASP's_error_percent": {"HSE06": 5, "r²SCAN": 69, "PBEsol": 19}}, "VASP's_error_in_b_in_HSE06_percent": 2}}}, "about_the_shells": "No symmetry was imposed on the runs. The approximate point group has those of the crystal's operations that keep the nearby atoms within 0.07 Å (0.2 Å in a flexible network, if its bonds match), and the main spins and their couplings within 15%, in HSE06 or on a mesh if one was run. Spins and tensors are averaged over it, since the supercell and its k-point often have less symmetry than the defect. Where they split like nuclei by more than that, the group found is too low. A shell is the nuclei of one element that lie about as far from the defect's middle and whose principal values match within about 5% of the largest, by symmetry or by chance. Its values are their mean, and its place, neighbours and axis are those of one of them. Only the defect's own atoms, those with the most spin and the most strongly coupled are given, and none that lies nearly as close to the defect's image in the next cell. The values are for one frozen structure, whose spin can be gathered on fewer atoms than ESR finds. A real centre that hops or tunnels between like distortions shows their average, and one on another of the host's sites may differ.", "approximate_point_group": "C1", "shells": [{"nucleus": "¹⁹F", "count": 1, "role": "the defect's own", "place_Å": "1.25 0.25 -0.08", "from_the_nearest_atom_with_the_most_spin_Å": 2.31, "neighbours": "3 Hf at 2.14 to 2.31 Å", "spin_on_each_atom": {"HSE06": 0.072, "DD-PBE0": 0.072, "r²SCAN": 0.068, "PBEsol": 0.064}, "spin_in_its_sphere_in_HSE06": {"s": 0.002, "p": 0.012}, "isotropic_a_MHz": {"HSE06": 183, "DD-PBE0": 181, "r²SCAN": 190, "PBEsol": 157}, "core's_part_of_a_in_HSE06_MHz": -17.9, "axial_b_MHz": {"HSE06": 32.8, "DD-PBE0": 32.7, "r²SCAN": 34.8, "PBEsol": 29.6}, "principal_values_in_HSE06_MHz": [249, 151, 150], "axis_of_b_in_HSE06": "0.44 0.53 0.73"}, {"nucleus": "¹⁹F", "count": 1, "role": "the defect's own", "place_Å": "-1.25 -0.25 0.08", "from_the_nearest_atom_with_the_most_spin_Å": 2.17, "neighbours": "3 Hf at 2.17 to 2.34 Å", "spin_on_each_atom": {"HSE06": 0.008, "DD-PBE0": 0.008, "r²SCAN": 0.008, "PBEsol": 0.008}, "isotropic_a_MHz": {"HSE06": 11.9, "DD-PBE0": 12.3, "r²SCAN": 16.3, "PBEsol": 13.5}, "core's_part_of_a_in_HSE06_MHz": -0.5, "axial_b_MHz": {"HSE06": 4.74, "DD-PBE0": 4.74, "r²SCAN": 4.5, "PBEsol": 4.61}, "principal_values_in_HSE06_MHz": [21.4, 7.63, 6.75], "axis_of_b_in_HSE06": "0.97 0.01 0.23"}, {"nucleus": "¹⁷⁷Hf", "count": 1, "place_Å": "-0.83 3.79 3.36", "from_the_nearest_atom_with_the_most_spin_Å": 3.34, "neighbours": "7 O at 2.05 to 2.23 Å", "spin_on_each_atom": {"HSE06": 0.018, "DD-PBE0": 0.018, "r²SCAN": 0.02, "PBEsol": 0.024}, "spin_in_its_sphere_in_HSE06": {"s": 0.001, "p": 0.001, "d": 0.016}, "isotropic_a_MHz": {"HSE06": 35.5, "DD-PBE0": 35.8, "r²SCAN": 32.3, "PBEsol": 35.2}, "axial_b_MHz": {"HSE06": -0.94, "DD-PBE0": -0.96, "r²SCAN": -0.92, "PBEsol": -1.09}, "principal_values_in_HSE06_MHz": [37.1, 35.8, 33.6], "axis_of_b_in_HSE06": "0.64 0.40 0.66"}, {"nucleus": "¹⁷⁷Hf", "count": 1, "role": "the one with the most spin in HSE06", "place_Å": "-0.37 1.54 0.93", "neighbours": "5 O at 2.05 to 2.31 Å and 2 F at 2.17 to 2.31 Å", "spin_on_each_atom": {"HSE06": 0.275, "DD-PBE0": 0.27, "r²SCAN": 0.264, "PBEsol": 0.235}, "spin_in_its_sphere_in_HSE06": {"s": 0.002, "p": 0.003, "d": 0.244}, "isotropic_a_MHz": {"HSE06": -16.5, "DD-PBE0": -13.8, "r²SCAN": -20.2}, "axial_b_MHz": {"HSE06": 7.57, "DD-PBE0": 7.74, "r²SCAN": 6.1, "PBEsol": 7.46}, "principal_values_in_HSE06_MHz": [-27.4, -20.7, -1.34], "axis_of_b_in_HSE06": "0.98 -0.13 0.17"}, {"nucleus": "¹⁷O", "count": 1, "place_Å": "0.68 2.95 2.13", "from_the_nearest_atom_with_the_most_spin_Å": 2.12, "neighbours": "4 Hf at 2.12 to 2.22 Å", "spin_on_each_atom": {"HSE06": 0.098, "DD-PBE0": 0.098, "r²SCAN": 0.096, "PBEsol": 0.09}, "spin_in_its_sphere_in_HSE06": {"s": 0.001, "p": 0.027}, "isotropic_a_MHz": {"HSE06": -10.3, "DD-PBE0": -9.89, "r²SCAN": -16.1, "PBEsol": -5.53}, "core's_part_of_a_in_HSE06_MHz": 5.05, "axial_b_MHz": {"HSE06": -7.77, "DD-PBE0": -7.75, "r²SCAN": -7.86, "PBEsol": -6.9}, "principal_values_in_HSE06_MHz": [-25.8, -2.86, -2.11], "axis_of_b_in_HSE06": "-0.54 0.72 0.43", "quadrupole_coupling_eQVzz/h_MHz": {"HSE06": 0.9, "DD-PBE0": 0.9, "r²SCAN": 0.9, "PBEsol": 0.86}, "η_in_HSE06": 0.75}, {"nucleus": "¹⁷⁷Hf", "count": 1, "place_Å": "1.80 1.40 3.26", "from_the_nearest_atom_with_the_most_spin_Å": 3.18, "neighbours": "7 O at 2.07 to 2.25 Å", "spin_on_each_atom": {"HSE06": 0.213, "DD-PBE0": 0.212, "r²SCAN": 0.211, "PBEsol": 0.197}, "spin_in_its_sphere_in_HSE06": {"s": 0.001, "p": 0.004, "d": 0.168}, "isotropic_a_MHz": {"HSE06": -8.53, "DD-PBE0": -7.24, "r²SCAN": -13.1}, "axial_b_MHz": {"HSE06": 7.97, "DD-PBE0": 8.14, "r²SCAN": 7.12, "PBEsol": 8.03}, "principal_values_in_HSE06_MHz": [-18.6, -14.3, 7.41], "axis_of_b_in_HSE06": "0.06 0.20 0.98"}, {"nucleus": "¹⁷⁷Hf", "count": 1, "place_Å": "4.44 3.74 3.32", "from_the_nearest_atom_with_the_most_spin_Å": 5.8, "neighbours": "7 O at 2.04 to 2.27 Å", "spin_on_each_atom": {"HSE06": 0.004, "DD-PBE0": 0.004, "r²SCAN": 0.004, "PBEsol": 0.004}, "spin_in_its_sphere_in_HSE06": {"d": 0.003}, "isotropic_a_MHz": {"HSE06": 14.1, "DD-PBE0": 14.4, "r²SCAN": 13.6, "PBEsol": 15.4}, "axial_b_MHz": {"HSE06": 0.4, "DD-PBE0": 0.42, "r²SCAN": 0.38, "PBEsol": 0.44}, "principal_values_in_HSE06_MHz": [15.0, 13.9, 13.6], "axis_of_b_in_HSE06": "0.50 0.80 0.34"}, {"nucleus": "¹⁷⁷Hf", "count": 1, "place_Å": "2.18 3.68 0.79", "from_the_nearest_atom_with_the_most_spin_Å": 3.33, "neighbours": "7 O at 2.06 to 2.23 Å", "spin_on_each_atom": {"HSE06": 0.063, "DD-PBE0": 0.065, "r²SCAN": 0.064, "PBEsol": 0.075}, "spin_in_its_sphere_in_HSE06": {"p": 0.001, "d": 0.051}, "isotropic_a_MHz": {"HSE06": -9.83, "DD-PBE0": -9.49, "r²SCAN": -14.7, "PBEsol": -6.71}, "axial_b_MHz": {"HSE06": 1.96, "DD-PBE0": 2.06, "r²SCAN": 1.74, "PBEsol": 2.54}, "principal_values_in_HSE06_MHz": [-12.2, -11.4, -5.92], "axis_of_b_in_HSE06": "0.05 0.99 -0.12"}], "agreement_between_methods": {"about": "Each is against HSE06. The overlap is 1 − Σ|s − s′|/Σ(|s| + |s′|) over all atoms, and is 1 where their spins are the same. The counts and the mean are over the shells above that have a principal value of 5 MHz or more in HSE06, and the mean is of the changes' sizes, in the principal value whose axis lies nearest to that of HSE06's largest. DD-PBE0 has nearly HSE06's share of exact exchange in this host, so their agreement is little test.", "DD-PBE0": {"overlap_of_the_atoms'_spins": 0.99, "shells_with_the_same_sign_of_a": "8 of 8", "same_strongest_shell": true, "mean_change_in_the_largest_principal_value_percent": 3}, "r²SCAN": {"overlap_of_the_atoms'_spins": 0.98, "shells_with_the_same_sign_of_a": "8 of 8", "same_strongest_shell": true, "mean_change_in_the_largest_principal_value_percent": 15}, "PBEsol": {"overlap_of_the_atoms'_spins": 0.92, "shells_with_the_same_sign_of_a": "8 of 8", "same_strongest_shell": true, "mean_change_in_the_largest_principal_value_percent": 20}}, "host_crystal": {"space_group": "Pca2_1", "primitive_cell_Å": ["0.0000 5.0301 0.0000", "0.0000 0.0000 5.0588", "5.2461 0.0000 0.0000"], "supercell_matrix": [[-2, 1, -1], [1, -2, -1], [-1, -2, 1]], "nearest_image_Å": 12.4}, "run_times": ["a rough start in PBEsol or PBEsol+U, an HSE06 relaxation, and the couplings in HSE06 and then in the three other methods, in VASP (144 atoms): 4,195 s on 16 vCPUs (AMD EPYC)."]}